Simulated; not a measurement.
{"formula": "La2NICl2", "space_group": "C2/m", "property": "Bader charges", "method": {"name": "r²SCAN+rVV10, with Bader's analysis of the density", "program": "our DFT code", "known_error": "In our tests on over 100 crystals, our DFT code's and VASP's mean charges of an element differed by 0.01 e in the median, and by about 0.3 e at most, in perchlorates, where our DFT code's match a calculation with all the electrons."}, "notes": ["A Bader charge is not an oxidation state: in a salt it's usually smaller, and in an alloy it also counts how the atoms share the space.", "Our own script averages the atoms' charges, and gives any maximum of the density on a bond between two like atoms of a non-metal or metalloid to those atoms.", "The values leave out spin–orbit coupling.", "The remaining notes are on the crystal's structure and ground state.", "The gap of a halide in r²SCAN+rVV10 is typically 25 to 35% too narrow, by our tests."], "structure": {"cell": {"a": 16.007, "b": 4.159, "c": 11.221, "beta": 116.54}, "sites": [["La", "4i", 0.0941, 0, 0.4531], ["La", "4i", 0.3695, 0, 0.2206], ["N", "4i", 0.0717, 0, 0.6484], ["I", "4i", 0.1413, 0, 0.0205], ["Cl", "4i", 0.2728, 0, 0.3903], ["Cl", "4i", 0.4392, 0, 0.7402]], "relaxed_in": "r²SCAN+rVV10", "starting_structure": "a calculated one from the Open Quantum Materials Database"}, "values": {"mean_charges_e": {"La": 1.93, "N": -1.71, "I": -0.66, "Cl": -0.75}, "mean_basin_volumes_Å3": {"La": 21.1, "N": 18.8, "I": 47.8, "Cl": 29.1}}, "ground_state": {"method": "r²SCAN+rVV10", "program": "our DFT code", "energy_above_hull_meV_per_atom": 55, "magnetic_order": "none"}, "run_times": {"this_property": ["Our DFT code, r²SCAN+rVV10 single point with Bader charges (12 atoms, 120 k-points): 14 s on 16 vCPUs (Intel Xeon)."]}}